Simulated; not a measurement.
{"formula": "LiTlHfF6", "space_group": "P-31c", "property": "band gap", "method": {"name": "HSE06, without phonons or spin–orbit coupling, but for the values that name the coupling", "program": "dft", "known_error": "In our tests on ten halides of Tl or Pb, HSE06 without spin–orbit coupling missed the measured gap by 0.3 eV on average, either way."}, "notes": ["The change that spin–orbit coupling makes to the gap is from HSE06 made self-consistent with it.", "In our tests on five halides of Tl or Pb, HSE06's gap with the coupling was 0.4 to 1.0 eV narrower than the measured one."], "values": {"band_gap_eV": 6.72, "gap_type": "indirect", "valence_top_at": "Γ", "conduction_bottom_at": "M", "least_direct_gap_eV": 6.86, "least_direct_gap_at": "M", "band_gap_with_spin_orbit_eV": 6.43, "least_direct_gap_with_spin_orbit_eV": 6.57}, "structure": {"cell": {"a": 5.395, "c": 12.102}, "sites": [["Li", "2c", "1/3", "2/3", 0.25], ["Tl", "2b", 0, 0, 0], ["Hf", "2d", "2/3", "1/3", 0.25], ["F", "12i", 0.005, 0.3851, 0.6572]], "relaxed_in": "r²SCAN", "starting_structure": "a calculated one from the Alexandria database"}, "ground_state": {"method": "r²SCAN", "program": "dft", "energy_above_hull_meV_per_atom": 37, "band_gap_eV": 5.94, "band_gap_with_spin_orbit_eV": 5.61, "magnetic_order": "none"}, "run_times": {"this_property": ["HSE06 single point with band energies (18 atoms, 32 k-points, bands at 1 k-point): 23 s on 16 vCPUs (Intel Xeon).", "HSE06 single point (18 atoms, 12 k-points): 7 s on 16 vCPUs (AMD EPYC).", "HSE06+SOC single point (18 atoms, 12 k-points): 72 s on 16 vCPUs (Intel Xeon).", "Together these used 27 vCPU-minutes."]}}